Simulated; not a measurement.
{"formula": "ScZrIr6", "space_group": "P4/mmm", "property": "electric field gradients and quadrupole couplings", "method": {"name": "r²SCAN", "program": "dft", "known_error": "These runs use's own PAW data, which differ from the ground state's."}, "notes": ["The gradients are for atoms at rest. Vzz is the tensor's principal value of largest size. A coupling is the size of eQVzz/h, for the isotope's tabulated quadrupole moment Q (Stone, IAEA, INDC(NDS)-0833, 2021). A site's number counts its element's sites in the structure's order.", "Spin–orbit coupling is left out, which can move the gradients at and beside Ir. In our tests it moved some heavy elements' by next to nothing, and Bi's in Bi₂Se₃ by over half."], "caution": "Some of these results are doubtful; see the notes after them.", "structure": {"cell": {"a": 3.941, "c": 7.861}, "sites": [["Sc", "1a", 0, 0, 0], ["Zr", "1b", 0, 0, 0.5], ["Ir", "1c", 0.5, 0.5, 0], ["Ir", "1d", 0.5, 0.5, 0.5], ["Ir", "4i", 0, 0.5, 0.2482]], "relaxed_in": "r²SCAN", "starting_structure": "a guess, made by putting other elements into another crystal's structure, and relaxing or resizing it with learned potentials"}, "values": {"sites": {"Sc": {"Vzz_1e21_V_per_m2": 0.25, "asymmetry": 0.0, "isotope": "45Sc", "quadrupole_coupling_size_MHz": 1.31, "highest_NQR_line_MHz": 0.28}, "Zr": {"Vzz_1e21_V_per_m2": -0.43, "asymmetry": 0.0, "isotope": "91Zr", "quadrupole_coupling_size_MHz": 1.82, "highest_NQR_line_MHz": 0.547}, "Ir1": {"Vzz_1e21_V_per_m2": -2.27, "asymmetry": 0.0, "Vzz_axis": "along c", "isotope": "191Ir", "quadrupole_coupling_size_MHz": 44.7, "highest_NQR_line_MHz": 22.4}, "Ir2": {"Vzz_1e21_V_per_m2": -8.04, "asymmetry": 0.0, "Vzz_axis": "along c", "isotope": "191Ir", "quadrupole_coupling_size_MHz": 159, "highest_NQR_line_MHz": 79.3}, "Ir3": {"Vzz_1e21_V_per_m2": -6.18, "asymmetry": 0.06, "Vzz_axis": "at right angles to c", "isotope": "191Ir", "quadrupole_coupling_size_MHz": 122, "highest_NQR_line_MHz": 61.1}}}, "ground_state": {"method": "r²SCAN", "program": "dft", "energy_above_hull_meV_per_atom": 9, "magnetic_order": "none"}, "notes_on_the_results": {"notes": ["By Löwdin's projections in the DFT code, Ir1's d orbitals hold 7.95 electrons, and dxy + dx²−y² − (dxz + dyz)/2 − dz² is +0.16, with z along the axis of Vzz; Ir2's d orbitals hold 7.95 electrons, and dxy + dx²−y² − (dxz + dyz)/2 − dz² is +0.09, with z along the axis of Vzz; Ir3's d orbitals hold 7.95 electrons, and dxy + dx²−y² − (dxz + dyz)/2 − dz² is +0.12, with z along the axis of Vzz. These counts move charge from anions to cations, so they compare only between sites with like neighbours, and to about 0.03 electron. A positive imbalance makes Vzz more positive, but uneven p orbitals, which aren't counted, often outweigh it.", "The gradient at Ir1, Ir2 and Ir3 is less sure than the known error says.", "At Sc and Zr, a coarser mesh of k-points may change the gradient by up to a quarter, or by 0.04 × 10²¹ V/m² where it is small."]}, "run_times": {"this_property": ["r²SCAN single point with electric field gradients (8 atoms, 3,150 k-points): 75 s on 4 vCPUs (Intel Xeon).", "r²SCAN single point with electric field gradients on a coarser k-mesh as a check (8 atoms, 1,536 k-points): 32 s on 4 vCPUs (Intel Xeon).", "r²SCAN single point (8 atoms, 810 k-points): 28 s on 4 vCPUs (AMD EPYC).", "Together these used 9.0 vCPU-minutes."]}}